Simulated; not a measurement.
{"film": "amorphous In–Si oxide (In:Si = 5:1)", "defect": "one added H", "series": "Added H atoms in amorphous In–Si oxide (In:Si = 5:1), from site to site", "method": "Plane-wave PAW DFT in our DFT code, at the one k-point (¼, ¼, ¼) and at the film's own fixed lattice. r²SCAN found the structures, with the middle of a smooth cutoff at 330 eV in the searches and then at 540 eV. HSE06, DD-PBE0 and HISS are single points at those structures, at 510 eV. DD-PBE0 has 1/ε∞ = 0.274 of exact exchange, by the film's calculated ε∞, and HISS is a double range-separated hybrid. An even number of electrons was relaxed without spin, and then tested for a lower magnetic state in r²SCAN, but in the hybrids only at saddles with a narrow gap. \"HSE06, relaxed\" is no single point, but has each structure converged again in HSE06. At each charge DFT relaxed starting structures about the site, and for a full shell that stayed there a learned potential proposed more. The lowest form at the site was taken, which needn't be the lowest in the cell. Where hops were searched, it then settled, step by step, into any lower minimum that it reaches with its electrons kept, either over less than 0.2 eV or, if that minimum is no hop away, by a way no higher than its lowest hop. Values are for the settled form unless they say otherwise. H was searched throughout one sphere, of radius 3.5 Å about an O, so its forms lie at different places. At +1 it's a hydroxyl. At −1 it was searched as H⁻ on metal, and separately as a hydroxyl beside two electrons that metals trap within 4.2 Å of the H, and a level takes the lower of those in each method unless it says otherwise. That second search mostly began by drawing two metals together as the O between them made way, or by making room for a lone pair on any Sn, Sb or Ge. It had no learned potential, hops or settling, so how fast its form arises is unknown, and charge 0 wasn't started from it. A hop moves an O or H by over 1.5 Å to another site, or changes what an H is bonded to. It keeps any trapped electrons at every minimum and saddle on its way, and in r²SCAN has a barrier back of at least 0.15 eV. Its barrier is r²SCAN's highest saddle over the start, with no zero-point energy or correction for images. Where it has several, those within 0.1 eV of that one were tested too, and some lower ones, as where its prefactor is large. Its rate adds the waiting time over any of them that lengthens the wait by a quarter or more in some method. An untested one may still be the slowest. A rate is along that one way, and counts no time in any minimum but the start. A hop's end may fall further. A single hop may be undone, so these aren't the activation energies of diffusion. Climbing-image nudged elastic bands (NEBs) ran towards the likeliest neighbouring minima. A saddle was sought at each hump, and any that converged was relaxed down both sides, until saddles, or NEBs with no hump, joined the two ends, or a few rounds had run. The lowest hops found are given, with each sort of end in turn. Rates are from harmonic transition-state theory with quantum modes and no thermal expansion, times Skodje and Truhlar's tunnelling factor for a parabolic barrier. A prefactor is one saddle's rate divided by exp(−barrier/kT), so it includes the zero-point energy, which the barrier leaves out. Every method's rate has r²SCAN's prefactor, in which any other mode within 15 cm⁻¹ of zero counts as 15. The modes are the whole cell's, at the lower cutoff. Structures and charges are r²SCAN's. A metal counts as bonded to O and to H within 2.65 and 2.45 Å for In and 2.15 and 1.95 Å for Si. A bond to O is broken or made if it passes that by 0.15 Å on both sides. Coordinates are in Å from the O, the vacant site, the H or the middle of two H.", "film's_making": "The film is modelled by 6 cubic and periodic cells of 155 atoms, with no surface and no hydrogen of their own. They're fully oxidised (In at +3, Si at +4), so no cation dopes them, and they have no carriers. A learned potential cooled each from a melt, at 30 K/ps from 1,900 to 700 K, at no pressure. Its cations began mixed at random, and cells so small can't show whether they would separate. r²SCAN relaxed the cells to zero pressure, though a cube keeps a shear stress, mostly of 1 to 2 GPa, and aged them: it put a vacancy (neutral, and +2) or a proton at each O, or a hydride beside each metal atom, relaxed, undid that and relaxed again, and kept forms that were over 0.04 eV lower with no O–O or metal–metal bond. A wider search can still find lower ones. A sputtered or ALD film isn't made so, and its structure may differ.", "known_errors": "A random sample of defects was repeated, across some tens of amorphous oxides of In or Sn with various other cations. At the same structures, 55 r²SCAN barriers differed in VASP by 0.04 eV (root mean square; 5% of their mean). Against the RPA at the same structures, 227 barriers differed by 14% of their mean in r²SCAN, 8% in HSE06, 7% in DD-PBE0 and 18% in HISS (root mean squares). On average r²SCAN's were 7% lower, and HISS's 7% higher. The following tests are of the same methods in amorphous In–Ga–Zn oxides, and not in this film. At 34 sites r²SCAN's search was repeated with twice the effort and another seed. Of their 50 lowest barriers, 37 stayed within 0.05 eV. The rest moved by a median of 24%, and three several-fold, mostly as the defect began in another form. At the full cutoff and with opposite finite differences, 12 hops' r²SCAN prefactors moved by 0.08 of a decade (root mean square; 20%), but the harmonic approximation itself wasn't tested. Converged again in cells eight times as large, in r²SCAN at the lower cutoff, 61 barriers moved by 0.10 eV (root mean square; 12% of their mean), and most where the defect rearranges the film widely. Nine more had saddles whose filled level lay over r²SCAN's conduction edge or within 0.3 eV of it, and at least four of those ionised. Even with their electrons kept at the defect, the nine fell by 25% on average (17% in HSE06 at those structures), and two by over 75%. ", "lab_check": "Nothing that this method gives for defects in this film has been checked against measurements. Against six measured amorphous oxides with Sn or Mg, HSE06's gaps were on average 31% too narrow, and HISS's and DD-PBE0's 12 and 15% off (root mean squares). What follows is of the same method in oxides of In, Ga and Zn alone. We found no measurement of single hops in a film, or of H⁻'s, so only H⁺'s long-range diffusion was tested. For H⁺ in crystalline In₂O₃, HSE06's diffusivity at 450 °C was 6 times the measured one, within our bar of 30 times, but its activation energy was 44% (0.21 eV) too high, which misses our bar of 25%. In amorphous InGaZnO₄, HSE06's diffusivity (a geometric mean of eight cells) was off from four measured ones by a factor of 12 (from the logarithms' root mean square), within the bar of 30, being about 12 times too low at 100 °C and 19 times too high at 400. Its activation energy was 54% (0.44 eV) over the slope through those four, which misses the bar of 25%, and the other methods' were 46 to 68% over. The search was widened after the first comparison, in which HSE06 had a factor of 14 and 61%. The four are from one study, by way of a later paper's figure, of films rich in H whose ratio we took to be 1:1:1, and don't lie on one line: deuterium's slope up to 200 °C is 0.89 eV, and H's from 300 °C is 1.29. In crystalline ZnO, where we set no bar as measured slopes disagree, HSE06's diffusivity at 300 °C was about 85 times two measured ones, which traps may lower. Models of films' anneals and transistors' drift that were built on like calculations have missed their tests against measurements.", "cell": {"atoms": "In50 Si10 O95", "side_Å": 12.62, "film's_density_g/cm³": 6.14}, "site": "cell 6, site 119, an O that was chosen at random, apart from its cell's others", "charges": [{"charge": "+1", "start": {"hydrogen_is": "a hydroxyl", "hydrogen": [{"nearest_O_Å": 0.995, "next_O_Å": 1.64, "between_those_O_Å": 2.62, "nearest_O's_metals": "In at 2.05 Å (5 O), In at 2.15 Å (6 O)", "Bader_charge_e": 0.61}]}, "search": "16 relaxations at neighbouring places, 49 NEBs and 28 saddles", "hops": [{"hop": "the proton moves to another O", "saddles_on_the_way": 2, "H_moves_Å": [2.45], "film's_change": {"furthest_move": "O by 0.92 Å", "move_over_0.5_Å": "2 O", "bonds_broken": "2 In–O", "bonds_made": "2 In–O"}, "saddle": {"its_unstable_mode_moves_most": "H", "hydrogen": [{"nearest_O_Å": 1.188, "next_O_Å": 1.23, "between_those_O_Å": 2.35, "nearest_O's_metals": "In at 2.15 Å (6 O), In at 2.16 Å (5 O), In at 2.26 Å (6 O)", "Bader_charge_e": 0.6}], "atoms_within_3.5_Å_of_the_moving_H_xyz": "H 0.00 0.00 0.00; O -0.27 1.15 0.11; O -0.29 -1.19 -0.08; In -2.13 -0.12 0.06; O 2.26 -0.10 -0.34; In 0.96 -1.69 -1.55; In 1.94 -0.32 1.68; In -0.76 2.13 -1.74; O 0.36 -1.22 2.68; O -2.31 0.50 -1.92; O 1.43 1.78 -2.05; In 0.37 2.83 1.32; Si 2.67 1.33 -1.06; O 1.85 1.67 2.29; O -2.72 -0.32 2.09", "imaginary_wavenumber_cm⁻¹": 793}, "end": {"hydrogen_is": "a hydroxyl", "hydrogen": [{"nearest_O_Å": 0.981, "next_O_Å": 1.7, "between_those_O_Å": 2.65, "nearest_O's_metals": "In at 2.21 Å (6 O), In at 2.21 Å (6 O), In at 2.27 Å (5 O)", "Bader_charge_e": 0.6}]}, "end_over_the_start_eV": {"r²SCAN": 0.48, "HSE06": 0.6, "DD-PBE0": 0.62, "HISS": 0.77, "HSE06, relaxed": 0.61}, "barrier_eV": {"r²SCAN": 0.77, "HSE06": 0.86, "DD-PBE0": 0.89, "HISS": 1.03, "HSE06, relaxed": 0.88}, "barrier's_range_across_methods": {"eV": 0.26, "percent_of_their_mean": 29}, "repeats": [{"method": "Exact exchange with RPA correlation in our DFT code, on r²SCAN's orbitals, with a screening cutoff of 200 eV and at the same k-point and structures. The program warns of so coarse a mesh, but in one InGaZnO₄ cell a 2×2×2 one moved a level and two barriers by under 0.01 eV (about 1% of a barrier).", "barrier_eV": 0.9}], "zero-point_change_eV": -0.14, "rates": {"100 °C": {"prefactor_THz": 1100.0, "log10_of_the_rate_per_second": {"r²SCAN": 4.6, "HSE06": 3.4, "DD-PBE0": 3.0, "HISS": 1.1, "HSE06, relaxed": 3.2}, "range_in_decades": 3.5, "H's_rate_over_D's": 3.9}, "250 °C": {"prefactor_THz": 360.0, "log10_of_the_rate_per_second": {"r²SCAN": 7.1, "HSE06": 6.2, "DD-PBE0": 6.0, "HISS": 4.6, "HSE06, relaxed": 6.1}, "range_in_decades": 2.5, "H's_rate_over_D's": 2.6}, "400 °C": {"prefactor_THz": 210.0, "log10_of_the_rate_per_second": {"r²SCAN": 8.5, "HSE06": 7.8, "DD-PBE0": 7.7, "HISS": 6.6, "HSE06, relaxed": 7.7}, "range_in_decades": 1.9, "H's_rate_over_D's": 2.2}}}, {"hop": "the proton moves to another O", "saddles_on_the_way": 3, "at_the_highest": "H turns on its O", "H_moves_Å": [3.3], "film's_change": {"furthest_move": "O by 1.14 Å", "move_over_0.5_Å": "7 O and 4 In", "bonds_broken": "6 In–O", "bonds_made": "9 In–O"}, "saddle": {"its_unstable_mode_moves_most": "H", "hydrogen": [{"nearest_O_Å": 0.974, "next_O_Å": 2.01, "between_those_O_Å": 2.64, "nearest_O's_metals": "In at 2.03 Å (5 O), In at 2.18 Å (6 O)", "Bader_charge_e": 0.53}], "atoms_within_3.5_Å_of_the_moving_H_xyz": "H 0.00 0.00 0.00; O -0.16 -0.89 0.37; O 0.17 1.60 1.21; In -1.61 0.45 1.31; In 1.65 -1.33 -0.43; O -1.89 0.98 -0.76; In -0.33 2.61 -0.59; O 2.67 0.30 0.73; O 0.13 -1.64 -2.30; O 1.87 2.20 -0.97; In -1.67 0.01 -2.67; O -3.07 -1.21 0.79; O 0.57 -0.75 3.37", "imaginary_wavenumber_cm⁻¹": 601}, "end": {"hydrogen_is": "a hydroxyl", "hydrogen": [{"nearest_O_Å": 0.99, "next_O_Å": 1.71, "between_those_O_Å": 2.66, "nearest_O's_metals": "In at 2.25 Å (6 O), In at 2.26 Å (5 O)", "Bader_charge_e": 0.6}]}, "end_over_the_start_eV": {"r²SCAN": 1.05, "HSE06": 1.11, "DD-PBE0": 1.13, "HISS": 1.29, "HSE06, relaxed": 1.09}, "barrier_eV": {"r²SCAN": 1.3, "HSE06": 1.37, "DD-PBE0": 1.38, "HISS": 1.49, "HSE06, relaxed": 1.37}, "barrier's_range_across_methods": {"eV": 0.2, "percent_of_their_mean": 14}, "zero-point_change_eV": -0.04, "other_saddles_that_slow_it": [{"over_r²SCAN's_highest_eV": {"r²SCAN": -0.13, "HSE06": -0.09, "DD-PBE0": -0.07, "HISS": -0.01}, "imaginary_wavenumber_cm⁻¹": 94, "zero-point_change_eV": -0.04, "prefactor_THz": {"100 °C": 16.0, "250 °C": 16.0, "400 °C": 16.0}}], "rates": {"100 °C": {"prefactor_THz": 290.0, "log10_of_the_rate_per_second": {"r²SCAN": -3.2, "HSE06": -4.3, "DD-PBE0": -4.6, "HISS": -6.8, "HSE06, relaxed": -4.3}, "range_in_decades": 3.6, "H's_rate_over_D's": 1.2}, "250 °C": {"prefactor_THz": 280.0, "log10_of_the_rate_per_second": {"r²SCAN": 1.7, "HSE06": 0.7, "DD-PBE0": 0.5, "HISS": -1.1, "HSE06, relaxed": 0.7}, "range_in_decades": 2.7, "H's_rate_over_D's": 1.1}, "400 °C": {"prefactor_THz": 280.0, "log10_of_the_rate_per_second": {"r²SCAN": 4.3, "HSE06": 3.5, "DD-PBE0": 3.4, "HISS": 2.1, "HSE06, relaxed": 3.5}, "range_in_decades": 2.2, "H's_rate_over_D's": 1.1}}, "notes": ["Its rates, and H's over D's (in r²SCAN), count the other saddle given too, while the barrier and the prefactor beside them are those of r²SCAN's highest alone. A height over it is from single points at both saddles, as the search left them, with spin tested only at a narrow gap. Relaxed HSE06 takes HSE06's."]}, {"hop": "the proton moves to another O", "saddles_on_the_way": 3, "at_the_highest": "a rearrangement on the way", "H_moves_Å": [3.19], "film's_change": {"furthest_move": "O by 1.56 Å", "move_over_0.5_Å": "10 O and 2 In", "bonds_broken": "8 In–O", "bonds_made": "6 In–O"}, "saddle": {"its_unstable_mode_moves_most": "O", "hydrogen": [{"nearest_O_Å": 0.984, "next_O_Å": 1.8, "between_those_O_Å": 2.69, "nearest_O's_metals": "In at 2.16 Å (5 O), In at 2.29 Å (6 O), In at 2.31 Å (6 O)", "Bader_charge_e": 0.59}], "moving_O's_metals": "In at 2.02 Å (5 O), In at 2.08 Å (6 O), In at 2.09 Å (6 O)", "atoms_within_3.5_Å_of_the_moving_O_xyz": "O 0.00 0.00 0.00; In -1.74 -0.20 1.00; In 0.48 0.70 -1.90; In 1.92 -0.22 0.78; O 1.19 -2.36 0.40; O 2.17 1.50 -0.66; O -1.10 -1.08 -2.36; O -0.60 0.08 2.78; O 1.73 -1.00 -2.10; In 0.34 -2.51 -1.59; O -2.03 1.94 1.26; O -0.70 2.46 -1.92; O -3.15 -0.31 -0.51; O 1.80 1.58 2.14; In -1.09 3.22 -0.15", "imaginary_wavenumber_cm⁻¹": 70}, "end": {"hydrogen_is": "a hydroxyl", "hydrogen": [{"nearest_O_Å": 1.021, "next_O_Å": 1.52, "between_those_O_Å": 2.54, "nearest_O's_metals": "In at 2.18 Å (6 O), In at 2.22 Å (5 O), In at 2.47 Å (6 O)", "Bader_charge_e": 0.61}]}, "end_over_the_start_eV": {"r²SCAN": 1.02, "HSE06": 0.95, "DD-PBE0": 0.95, "HISS": 0.97, "HSE06, relaxed": 0.95}, "barrier_eV": {"r²SCAN": 1.48, "HSE06": 1.43, "DD-PBE0": 1.44, "HISS": 1.46, "HSE06, relaxed": 1.44}, "barrier's_range_across_methods": {"eV": 0.04, "percent_of_their_mean": 3}, "zero-point_change_eV": -0.01, "rates": {"100 °C": {"prefactor_THz": 11.0, "log10_of_the_rate_per_second": {"r²SCAN": -6.9, "HSE06": -6.3, "DD-PBE0": -6.4, "HISS": -6.7, "HSE06, relaxed": -6.4}, "range_in_decades": 0.6, "H's_rate_over_D's": 1.0}, "250 °C": {"prefactor_THz": 12.0, "log10_of_the_rate_per_second": {"r²SCAN": -1.1, "HSE06": -0.7, "DD-PBE0": -0.8, "HISS": -1.0, "HSE06, relaxed": -0.8}, "range_in_decades": 0.4, "H's_rate_over_D's": 1.0}, "400 °C": {"prefactor_THz": 13.0, "log10_of_the_rate_per_second": {"r²SCAN": 2.0, "HSE06": 2.4, "DD-PBE0": 2.3, "HISS": 2.2, "HSE06, relaxed": 2.3}, "range_in_decades": 0.3, "H's_rate_over_D's": 1.0}}}]}, {"charge": "−1", "start": {"hydrogen_is": "H on metal", "hydrogen": [{"nearest_O_Å": 2.374, "its_metals": "In at 1.73 Å (5 O)", "Bader_charge_e": -0.38}]}, "search": "64 relaxations at neighbouring places, 19 NEBs and 24 saddles", "ionising": "It can give electrons to the conduction band, as it becomes a hydroxyl. In r²SCAN the lowest such way found has its top 0.92 eV over the start. That is only an upper bound, and has no rate, since the band lies well over its true edge at this k-point.", "hops": [{"hop": "H moves among the metals", "saddles_on_the_way": 1, "H_moves_Å": [4.42], "film's_change": {"furthest_move": "O by 0.63 Å", "move_over_0.5_Å": "1 O", "bonds_broken": "1 In–O", "bonds_made": "1 In–O"}, "saddle": {"its_unstable_mode_moves_most": "H", "hydrogen": [{"nearest_O_Å": 2.268, "its_metals": "In at 1.75 Å (4 O), In at 2.31 Å (4 O)", "Bader_charge_e": -0.39}], "atoms_within_3.5_Å_of_the_moving_H_xyz": "H 0.00 0.00 0.00; In 1.53 0.65 0.54; O -0.29 0.42 -2.21; In -0.67 -1.52 -1.60; O -1.93 -1.48 0.19; O 0.45 0.83 2.43; O 2.43 -1.16 1.10; Si -3.01 -0.28 0.15; O 2.56 1.04 -1.24; In -1.21 2.06 1.86; O -2.87 0.69 1.43; O 0.50 -3.10 -1.06; O -1.68 2.86 -0.07; In -1.70 2.02 -2.09; O -3.11 0.46 -1.29; In 1.69 0.36 -3.01", "imaginary_wavenumber_cm⁻¹": 217}, "end": {"hydrogen_is": "H on metal", "hydrogen": [{"nearest_O_Å": 2.281, "its_metals": "In at 1.76 Å (4 O), In at 2.13 Å (5 O)", "Bader_charge_e": -0.41}]}, "end_over_the_start_eV": {"r²SCAN": 0.54, "HSE06": 0.51, "DD-PBE0": 0.51, "HISS": 0.49, "HSE06, relaxed": 0.51}, "barrier_eV": {"r²SCAN": 0.89, "HSE06": 0.84, "DD-PBE0": 0.83, "HISS": 0.79, "HSE06, relaxed": 0.84}, "barrier's_range_across_methods": {"eV": 0.1, "percent_of_their_mean": 12}, "repeats": [{"method": "Exact exchange with RPA correlation in our DFT code, on r²SCAN's orbitals, with a screening cutoff of 200 eV and at the same k-point and structures. The program warns of so coarse a mesh, but in one InGaZnO₄ cell a 2×2×2 one moved a level and two barriers by under 0.01 eV (about 1% of a barrier).", "barrier_eV": 0.86}], "zero-point_change_eV": 0.0, "rates": {"100 °C": {"prefactor_THz": 1.0, "log10_of_the_rate_per_second": {"r²SCAN": 0.0, "HSE06": 0.7, "DD-PBE0": 0.8, "HISS": 1.4, "HSE06, relaxed": 0.6}, "range_in_decades": 1.3, "H's_rate_over_D's": 1.3}, "250 °C": {"prefactor_THz": 1.0, "log10_of_the_rate_per_second": {"r²SCAN": 3.5, "HSE06": 3.9, "DD-PBE0": 4.0, "HISS": 4.4, "HSE06, relaxed": 3.9}, "range_in_decades": 0.9, "H's_rate_over_D's": 1.3}, "400 °C": {"prefactor_THz": 1.0, "log10_of_the_rate_per_second": {"r²SCAN": 5.4, "HSE06": 5.7, "DD-PBE0": 5.8, "HISS": 6.1, "HSE06, relaxed": 5.7}, "range_in_decades": 0.7, "H's_rate_over_D's": 1.2}}}, {"hop": "H moves among the metals", "saddles_on_the_way": 2, "H_moves_Å": [2.93], "film's_change": {"furthest_move": "O by 1.75 Å", "move_over_0.5_Å": "7 O", "bonds_broken": "7 In–O", "bonds_made": "8 In–O"}, "saddle": {"its_unstable_mode_moves_most": "H", "hydrogen": [{"nearest_O_Å": 2.218, "its_metals": "In at 1.71 Å (3 O)", "Bader_charge_e": -0.33}], "atoms_within_3.5_Å_of_the_moving_H_xyz": "H 0.00 0.00 0.00; In -0.58 -1.23 1.03; O -1.98 0.81 -0.60; O 2.15 -0.83 -0.44; Si 2.30 0.48 0.56; O 1.68 1.89 0.10; In 0.89 -0.99 -2.19; O 1.72 -0.28 1.96; In -1.09 2.64 -0.39; O -0.63 -2.89 -0.30; O -2.55 -0.98 1.57; O 0.91 0.92 -2.97; O -1.01 -1.63 -2.84", "imaginary_wavenumber_cm⁻¹": 195}, "end": {"hydrogen_is": "H on metal", "hydrogen": [{"nearest_O_Å": 2.509, "its_metals": "In at 1.79 Å (4 O), In at 1.91 Å (5 O)", "Bader_charge_e": -0.42}]}, "end_over_the_start_eV": {"r²SCAN": 0.59, "HSE06": 0.48, "DD-PBE0": 0.48, "HISS": 0.43, "HSE06, relaxed": 0.48}, "barrier_eV": {"r²SCAN": 0.95, "HSE06": 0.88, "DD-PBE0": 0.88, "HISS": 0.88, "HSE06, relaxed": 0.88}, "barrier's_range_across_methods": {"eV": 0.08, "percent_of_their_mean": 9}, "zero-point_change_eV": 0.0, "rates": {"100 °C": {"prefactor_THz": 1.8, "log10_of_the_rate_per_second": {"r²SCAN": -0.6, "HSE06": 0.4, "DD-PBE0": 0.3, "HISS": 0.3, "HSE06, relaxed": 0.4}, "range_in_decades": 1.0, "H's_rate_over_D's": 1.1}, "250 °C": {"prefactor_THz": 1.9, "log10_of_the_rate_per_second": {"r²SCAN": 3.1, "HSE06": 3.8, "DD-PBE0": 3.8, "HISS": 3.8, "HSE06, relaxed": 3.8}, "range_in_decades": 0.7, "H's_rate_over_D's": 1.1}, "400 °C": {"prefactor_THz": 2.0, "log10_of_the_rate_per_second": {"r²SCAN": 5.1, "HSE06": 5.7, "DD-PBE0": 5.7, "HISS": 5.7, "HSE06, relaxed": 5.7}, "range_in_decades": 0.6, "H's_rate_over_D's": 1.1}}}]}], "note_on_the_runs": "A run of rough relaxations has up to four, with the time of all and the steps of the longest.", "run_times": ["rough r²SCAN relaxations of a search, in our DFT code, 22 runs (156 atoms): 146 to 1,663 s each on 4 vCPUs (AMD EPYC, Intel Xeon).", "rough r²SCAN bands, with their saddles and descents, in our DFT code, 68 runs (156 atoms): 133 to 4,000 s each on 4 vCPUs (AMD EPYC, Intel Xeon).", "r²SCAN saddle search and single point, in our DFT code, 6 runs (156 atoms): 235 to 767 s each on 8 vCPUs (AMD EPYC, Intel Xeon).", "single points in HSE06, DD-PBE0, HISS, with the search for lower states, in our DFT code, 10 runs (156 atoms): 36 to 72 s each on one H100.", "HSE06 saddle search and single point, in our DFT code, 5 runs (156 atoms): 28 to 55 s each on one H100.", "r²SCAN relaxation and single point, in our DFT code, 5 runs (156 atoms): 142 to 538 s each on 8 vCPUs (AMD EPYC, Intel Xeon).", "HSE06 relaxation and single point, in our DFT code, 5 runs (156 atoms): 21 to 38 s each on one H100.", "the whole cell's rough r²SCAN force constants, by finite differences, in our DFT code, 8 runs (156 atoms): 141 to 214 s each on one H100.", "single point with r²SCAN, then the RPA, in our DFT code, 4 runs (156 atoms): 77 to 81 s each on one H100.", "single points in r²SCAN, HSE06, DD-PBE0, HISS, with the search for lower states, in our DFT code, 2 runs (156 atoms): 39 s each on one H100."]}